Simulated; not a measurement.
{"formula": "Ti6IrCu", "space_group": "I4/mmm", "property": "magnetic ground state among collinear orders", "method": {"name": "r²SCAN", "program": "dft", "known_error": "On metals with no moment on V to Ni or in an f shell in our tests, it told rightly whether a magnet has a net moment or is an antiferromagnet in 4 of 7, gave moments to 7 of 18 that have no magnetic order, and made weak magnets' moments several times too large. Its competing phases and elements may have used any of our builds. Put on one zero, their energies agreed within 0.13 meV per atom in nine of ten, but about one magnetic run in fifty ended in another state."}, "notes": ["The values leave out spin–orbit coupling."], "values": {"magnetic_order": "none", "kind_of_order_is_decided_in_this_method": true, "net_moment_μB_per_formula_unit": 0.0}, "structure": {"cell": {"a": 4.283, "c": 13.735}, "sites": [["Ti", "4e", 0, 0, 0.2497], ["Ti", "8g", 0, 0.5, 0.1154], ["Ir", "2a", 0, 0, 0], ["Cu", "2b", 0, 0, 0.5]], "relaxed_in": "r²SCAN", "starting_structure": "a calculated one from the Alexandria database"}, "ground_state": {"method": "r²SCAN", "program": "dft", "energy_above_hull_meV_per_atom": 44}, "notes_on_the_results": {"notes": ["No lower state came from starting with parallel or opposed spins."]}}